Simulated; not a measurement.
{"formula": "C6H4Cl2N2O2", "space_group": "P2_1/c", "property": "spin–orbit splittings at the band edges", "method": {"name": "r²SCAN with spin–orbit coupling", "program": "dft", "known_error": "In our tests on 11 semiconductors with no atom heavier than tellurium, r²SCAN's split-off energies were typically 5% under the measured ones (in Carrier and Wei, arXiv:cond-mat/0403409), while its gaps are usually too narrow, and its spin splittings have had only one test against measurement (Sakano et al., arXiv:1205.3005)."}, "notes": ["The bands, and so the gap, were made self-consistent with spin–orbit coupling, with no atom moved.", "The crystal has an inversion, which with time reversal keeps every level twofold, so no band's spins are split.", "Coordinates of k are in the reciprocal axes of the conventional cell."], "caution": "The crystal's structure or ground state is in some doubt; see the notes after the results.", "values": {"r²SCAN_gap_without_the_coupling_eV": 1.81, "r²SCAN_gap_with_the_coupling_eV": 1.81, "valence_top_at": "near k = (0.5, 0.42, 0)", "conduction_bottom_at": "zone-boundary point k = (0.5, 0, 0)", "valence_spin_splitting_meV": 0, "valence_spin_splitting_coefficient_α_eV_Å": 0, "conduction_spin_splitting_meV": 0, "conduction_spin_splitting_coefficient_α_eV_Å": 0}, "structure": {"cell": {"a": 7.379, "b": 9.41, "c": 12.332, "beta": 119.47}, "sites": [["C", "4e", 0.1793, 0.1338, 0.4658], ["C", "4e", 0.1855, 0.0511, 0.372], ["C", "4e", 0.2392, 0.0722, 0.5789], ["C", "4e", 0.25, 0.5877, 0.8932], ["C", "4e", 0.3104, 0.5684, 0.103], ["C", "4e", 0.3181, 0.6541, 0.0099], ["H", "4e", 0.2342, 0.1313, 0.6523], ["H", "4e", 0.2555, 0.6478, 0.8202], ["H", "4e", 0.3875, 0.6611, 0.4522], ["H", "4e", 0.438, 0.6616, 0.6066], ["O", "4e", 0.3653, 0.5428, 0.3024], ["O", "4e", 0.4344, 0.7538, 0.7484], ["N", "4e", 0.3733, 0.6213, 0.2236], ["N", "4e", 0.3845, 0.7114, 0.5241], ["Cl", "4e", 0.0981, 0.1916, 0.9393], ["Cl", "4e", 0.1148, 0.1231, 0.2284]], "relaxed_in": "r²SCAN+rVV10", "starting_structure": "a measured one from the Crystallography Open Database"}, "ground_state": {"method": "r²SCAN+rVV10", "program": "dft", "energy_above_hull_meV_per_atom": 400, "magnetic_order": "none"}, "notes_on_the_results": {"notes": ["Without the coupling, neither edge is a threefold level that lies clear of the other bands, so no split-off energy is given.", "The remaining notes are on the crystal's structure and ground state.", "In our tests on crystals of molecules, so narrow a gap in r²SCAN+rVV10 was typically 25 to 40% narrower than HSE06's, which may itself be too narrow."]}, "run_times": {"this_property": ["r²SCAN single point, 2 runs (64 atoms): 17 s (12 k-points) and 37 s (60 k-points) on 16 vCPUs (Intel Xeon).", "r²SCAN single point with band energies, 3 runs (64 atoms, 12 k-points): from 6 s (bands at 9 k-points) to 52 s (bands at 61 k-points) on 16 vCPUs, summing to 1.8 min.", "r²SCAN+SOC single point with band energies (64 atoms, 12 k-points, with a search for the band edges over many further k-points): 46 s on 16 vCPUs (Intel Xeon).", "Together these used 55 vCPU-minutes."]}}